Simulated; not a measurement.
{"formula": "Y4FeBi", "space_group": "C2/c", "property": "orbital make-up of the electronic states", "method": {"name": "r²SCAN, with Löwdin's projections of the states", "program": "our DFT code", "known_error": "In our tests on 61 crystals, our DFT code and VASP agreed within 0.05 eV on a centre and 1 point on a share nine times in ten, but another choice of orbitals often changes a share by 10 to 60% of itself, and typically moves a centre by 0.1 eV, or by 0.3 for an early metal's d and 0.7 for a metal's p."}, "notes": ["Our DFT code projects the states on free atoms' orbitals, made orthogonal by Löwdin's method, and our own script averages over energy, so counts and shares are approximate.", "A shell's centre is the mean energy of the middle 80% of its filled states, over all its element's atoms, and its marks are the means around their 10% and 90% points. Its count includes its share of the bonds, so a formally empty shell has one too.", "Energies are from the Fermi level, and states are counted down to −12 eV, or −17 for Y 4d, Bi 6s and Bi 6p. A shell may have gaps between its marks, so its centre is a mean and needn't be a level. Weight in a distant band can pull a mark far out, and the centre too.", "Densities of states are of both spins, and are converged to about 5%, except beside narrow peaks and in dips. Those at the Fermi level are averaged over about 0.1 eV, so beside a steep edge they take in its tail.", "The rest of the states lies in shells that aren't named, such as most elements' outer s, or in no orbital, as between the atoms. Most metals' empty p shells aren't projected on, so their neighbours' counts and shares take in part of that weight.", "The d shell of Y is wide enough to take in part of the neighbours' states, so its weight in the filled states and at the Fermi level can be too high.", "These states are calculated without spin–orbit coupling, which would split Bi 6p.", "The remaining notes are on the crystal's structure and ground state.", "r²SCAN puts the magnetic metals Cr, Fe and Co too low in energy beside many of their compounds, so one that has been made can seem unstable, most of all where that element is among its competing phases.", "r²SCAN can give a metal moments that are too large, or that the real one lacks, and can choose the wrong order."], "values": {"filled_shells": {"Y 4d": {"electrons_per_atom": 2.1, "centre_eV": -1.5, "lower_mark_eV": -3.7, "upper_mark_eV": -0.3}, "Fe 3d": {"electrons_per_atom": 6.7, "centre_eV": -2.46, "lower_mark_eV": -3.2, "upper_mark_eV": -0.7}, "Bi 6s": {"electrons_per_atom": 1.6, "centre_eV": -11.33, "lower_mark_eV": -11.5, "upper_mark_eV": -10.2}, "Bi 6p": {"electrons_per_atom": 3.8, "centre_eV": -2.97, "lower_mark_eV": -4.1, "upper_mark_eV": -1.3}}, "states_at_the_fermi_level_per_eV_per_atom": 0.48, "mean_states_per_eV_per_atom_in_ranges_from_the_fermi_level": {"−1.5 to 0 eV": 0.95, "−0.3 to 0 eV": 0.69, "0 to 0.3 eV": 0.69, "0 to 1.5 eV": 1.07}, "shares_at_the_fermi_level_percent": {"Y 4d": 67, "Fe 3d": 14, "Bi 6p": 3, "the rest": 16}, "states_at_the_fermi_level_per_eV_per_atom_of_its_element": {"Y 4d": 0.48, "Fe 3d": 0.39, "Bi 6s": 0.011, "Bi 6p": 0.082}}, "structure": {"cell": {"a": 8.998, "b": 13.543, "c": 6.126, "beta": 114.5}, "sites": [["Y", "8f", 0.1092, 0.1722, 0.0697], ["Y", "8f", 0.222, 0.4276, 0.341], ["Fe", "4e", 0, 0.9995, 0.25], ["Bi", "4e", 0, 0.6254, 0.25]], "relaxed_in": "r²SCAN", "starting_structure": "a calculated one from the Alexandria database"}, "ground_state": {"method": "r²SCAN", "program": "our DFT code", "energy_above_hull_meV_per_atom": 91, "magnetic_order": "antiferromagnetic"}, "notes_on_the_results": {"notes": ["Within 1.5 eV of the Fermi level the density of states, per eV and atom and averaged over about 0.1 eV, is highest (1.40) at −0.65 eV. It stays above half of that from −1.63 to −0.18 eV, which reaches beyond those 1.5 eV. Within 1.5 eV of the Fermi level it is lowest (0.47) at −0.05 eV."]}, "run_times": {"this_property": ["Our DFT code, r²SCAN single point with density of states (24 atoms, 90 k-points, 440-point k-mesh for the density of states, spin-polarised): 13 min on 32 vCPUs (AMD EPYC)."]}}